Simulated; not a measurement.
{"formula": "Zr5Cr", "space_group": "P4/mmm", "property": "relaxed structure and formation energy", "method": {"name": "r²SCAN", "program": "dft", "known_error": "On magnetic metals in our tests, it missed measured formation enthalpies by 0.08 eV per atom and volumes by 2% on average. Its competing phases and elements may have used any of our builds. Put on one zero, their energies agreed within 0.13 meV per atom in nine of ten, but about one magnetic run in fifty ended in another state."}, "notes": ["A learned potential took the relaxation's first steps, and DFT finished it. No distortion of lower symmetry was looked for, except any that an order of spins or orbitals brings, so the crystal may be unstable against one.", "The hull is built from a list of measured and predicted phases of these elements, in the same method. Most of those were relaxed by a learned potential and then loosely by DFT, which in a few left the potential's cell as it was.", "In our tests the cohesive energies of 22 transition metals missed by 0.4 eV per atom on average, and a compound carries its elements' errors in proportion.", "The states at the Fermi level are averaged over about 0.1 eV.", "A label such as Zr1 counts that element's sites, in the structure's order.", "The formation energy is relative to ω-Zr (lower in r²SCAN than its usual form) and antiferromagnetic bcc Cr.", "Our list of phases has no other structure of this formula, so none was compared.", "r²SCAN puts the magnetic metals Cr, Fe and Co too low in energy beside many of their compounds, so one that has been made can seem unstable, most of all where that element is among its competing phases. In our tests, the formation energies of CoSb, Co₂P, Zr₂Co, HfCo₂, FeGe, FeSi and Cr₃Si lay about 0.1 to 0.2 eV per atom above measured ones, but those of Pt's alloys with Cr or Fe (CrPt₃, FePt, FePt₃ and Fe₃Pt) lay about as far below.", "r²SCAN can give a metal moments that are too large, or that the real one lacks, and can choose the wrong order."], "values": {"formation_energy_eV_per_atom": 0.105, "energy_above_hull_meV_per_atom": 105, "cohesive_energy_eV_per_atom": 5.22, "band_gap_eV": 0.0, "states_at_fermi_level_per_eV_per_atom": 1.18, "unenhanced_sommerfeld_coefficient_mJ_per_K2_per_mol_of_atoms": 2.77, "density_g_per_cm3": 6.36, "volume_Å3_per_atom": 22.1, "magnetic_order": "antiferromagnetic", "kind_of_order_is_decided_in_this_method": true, "net_moment_μB_per_formula_unit": 0.0, "dimensions_of_bonding": 3, "is_polar": false, "nearest_neighbours_Å": {"Zr–Cr": 2.96, "Zr–Zr": 3.12}, "neighbours": {"Zr1": "12 Zr (8 at 3.19 and 4 at 3.32 Å) [cuboctahedron]", "Zr2": "4 Cr at 2.96 Å and 9 Zr (4 at 3.12, 4 at 3.32 and 1 at 3.60 Å)", "Zr3": "12 Zr (4 at 3.12, 4 at 3.19 and 4 at 3.32 Å) [cuboctahedron]", "Cr": "8 Zr at 2.96 Å and 4 Cr at 3.32 Å [distorted cuboctahedron]"}, "lowest_mixture_of_other_formulas": [{"formula": "Zr", "share_of_atoms": 0.833}, {"formula": "Cr", "share_of_atoms": 0.167}], "energy_above_that_mixture_meV_per_atom": 105}, "structure": {"cell": {"a": 3.317, "c": 12.052}, "sites": [["Zr", "1a", 0, 0, 0], ["Zr", "2g", 0, 0, 0.3506], ["Zr", "2h", 0.5, 0.5, 0.1798], ["Cr", "1d", 0.5, 0.5, 0.5]], "relaxed_in": "r²SCAN", "before_relaxation": {"source": "a calculated one from the Alexandria database", "space_group": "P4/mmm", "cell": {"a": 3.27, "c": 11.887}, "sites": [["Zr", "1a", 0, 0, 0], ["Zr", "2g", 0, 0, 0.3658], ["Zr", "2h", 0.5, 0.5, 0.1831], ["Cr", "1d", 0.5, 0.5, 0.5]]}}, "run_times": {"relaxation_and_ground_state": ["The learned potential PET-OMat, first guess at the structure, which DFT may not use (6 atoms): 7 s on 4 vCPUs (AMD EPYC).", "r²SCAN single point, 19 runs: from 8 s (6 atoms, 324 k-points, light settings) to 43 s (12 atoms, 200 k-points, spin-polarised, light settings) on 4 vCPUs (Intel Xeon), summing to 7.3 min.", "r²SCAN single point, 9 runs (spin-polarised): from 9 s (12 atoms, 200 k-points, light settings) to 46 s (24 atoms, 216 k-points) on 16 vCPUs, summing to 3.0 min.", "r²SCAN relaxation, 5 runs (spin-polarised): from 10 s (6 atoms, 288 k-points, 7 steps) to 2.5 min (24 atoms, 72 k-points, 8 steps) on 16 vCPUs, summing to 3.7 min.", "r²SCAN single point with band energies (12 atoms, 324 k-points, bands at 104 k-points, spin-polarised): 17 s on 16 vCPUs (AMD EPYC).", "Together these used 2.4 vCPU-hours."]}}